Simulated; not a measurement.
{"formula": "Zr6CoGa2", "space_group": "P-62m", "property": "dilute substitutional solute", "of": {"solute": "P"}, "method": {"name": "r²SCAN supercell, relaxed in a fixed cell and corrected for its strain", "program": "dft", "known_error": "In pure non-magnetic metals, plain r²SCAN missed 22 measured heats of solution by 0.13 eV on average and up to 0.5, 32 changes of volume by 0.6 Å³ and up to 3.8, with transition metals' the worst, and 18 bindings with a vacancy by 0.07 eV and up to 0.2, and all three heats at saturation were 0.3 to 0.7 eV too high; no compound was checked; no magnet was checked in this functional."}, "notes": ["One atom of P took the place of one of Co or Ga or Zr in a ferromagnetic supercell of 54 atoms that repeats every 10.3 Å, and the atoms were relaxed in the fixed cell. Each of four unlike sites was calculated.", "An element's sites are numbered in the order in which the structure lists them.", "The remaining notes are on the crystal's structure and ground state.", "r²SCAN puts the magnetic metals Cr, Fe and Co too low in energy beside many of their compounds, so one that has been made can seem unstable, most of all where that element is among its competing phases."], "caution": "The crystal's structure or ground state is in some doubt; see the notes after the results.", "structure": {"cell": {"a": 7.83, "c": 3.362}, "sites": [["Zr", "3f", 0.4049, 0, 0], ["Zr", "3g", 0.7523, 0, 0.5], ["Co", "1a", 0, 0, 0], ["Ga", "2d", "1/3", "2/3", 0.5]], "relaxed_in": "r²SCAN", "starting_structure": "a calculated one from the Materials Project"}, "values": {"replaces": "Co", "heat_of_solution_from_its_element_eV": -3.38, "chemical_potential_of_the_replaced_atom_for_that_heat_from_its_element_eV": -0.64, "heat_of_solution_at_saturation_eV": 0.4, "change_of_volume_Å3_per_solute_atom": 1.8}, "ground_state": {"method": "r²SCAN", "program": "dft", "energy_above_hull_meV_per_atom": 11, "magnetic_order": "ferromagnetic", "kind_of_order_is_decided_in_this_method": false}, "notes_on_the_results": {"notes": ["Its heat of solution on Co is −3.38 eV, counted from black P (space group Cmce; measured enthalpies usually start from red P or else from white P, which lies higher), so dissolving it gives off heat. That is for the growth of the host that favours the solute most, with a chemical potential, counted from the element at 0 K, of −0.64 eV for Co, in equilibrium with elemental Zr and solid ZrCo from the Materials Project. The heat would be −3.38 eV on Ga, −0.51 eV on Zr2 and 0.46 eV on Zr1, in the growth that favours each. At saturation the heat on Co is 0.40 eV, with chemical potentials, counted from the elements at 0 K, of −3.77 eV for P and −0.64 eV for Co, in equilibrium with elemental Zr, solid ZrCo from the Materials Project and solid Zr₃P from the Materials Project. The higher the heat at saturation, the less dissolves.", "With the P on Co, relaxing moves the nearest atoms: 6 Zr by 0.12 Å outwards. The P stays on the site, and as nearest neighbours has 9 Zr at 2.68 to 2.99 Å. By the cell's stress and the host's bulk modulus, each atom of P would swell the crystal by 1.8 Å³, or 9% of a mean atom's volume. The P has next to no moment. It changes the crystal's net moment by −6.08 μB. The supercell loses most of its net moment, so a lone defect's effect on the moment may be very different.", "On Ga the P would change the volume by −6.4 Å³, and has 9 Zr at 2.81 to 2.95 Å and 2 Ga at 3.59 Å. On Zr2 it would change the volume by −9.5 Å³, ends 0.58 Å off the site, and has 2 Co at 2.25 to 2.41 Å. On Zr1 it would change the volume by −3.4 Å³, ends 0.93 Å off the site, and has 1 Co at 2.36 Å and 4 Zr at 2.72 Å.", "No site between the atoms was calculated. Each cell was relaxed again after the P had been pushed 0.3 Å off its place, so that no symmetry could hold it. That gained no more than 0.02 eV. A lower form may still have been missed. Zero-point motion and the entropy of vibrations are left out.", "The remaining notes are on the crystal's structure and ground state.", "The magnetic order is undecided, since the lowest states are too close to rank with confidence. DFT often gives a metal weak moments that the real one lacks, so this one's may not be real."]}, "run_times": {"this_property": ["Choice of a supercell: 2 s on 16 vCPUs (AMD EPYC).", "r²SCAN single point, 8 runs: from 90 s (9 atoms, 1,050 k-points, spin-polarised) to 26 min (54 atoms, 175 k-points, spin-polarised) on 16 vCPUs, summing to 1.7 h.", "r²SCAN relaxation in a fixed cell, 14 runs (54 atoms, 3×3×3 k-mesh): from 2.1 min (spin-polarised, 4 steps) to 26 min (spin-polarised, 7 steps) on 16 vCPUs (Intel Xeon), summing to 2.0 h.", "Together these used 59 vCPU-hours.", "Its runs, timed or not, include those on the perfect crystal, but not any shared ones behind its elements' energies and its competing phases."]}}